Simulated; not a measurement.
{"formula": "Mg3ZnO4", "space_group": "Cm", "property": "point defect", "of": {"defect": "Li on Zn's site"}, "method": {"name": "HSE06 supercell at one k-point, with the atoms held where r²SCAN left them after a search in PBEsol, and corrected for its size", "program": "VASP 6.6.1, with our DFT code for the band gap and the permittivities, and pydefect 0.10.1 for the correction", "known_error": "Only two deep acceptors' levels were checked, which were 0.06 and 0.13 eV deeper than measured; it binds localised holes less deeply than our study in r²SCAN, by up to 2 eV in the widest gaps."}, "notes": ["Charges from +1 to −1 were calculated, in a supercell of 72 atoms whose images lie 9.8 Å apart. There, at one mean-value k-point, away from Γ, VASP relaxed eight defect structures with PBEsol, and then, with r²SCAN, the best at each charge that the defect held. A relaxation stops, often at its first step in the second functional, once it is predicted to gain under 4 meV more in the first or 8 meV in the second, and that gain is counted. One that runs out of steps may have up to 50 meV left. The size correction (after Kumagai and Oba) uses a static permittivity of 5.9 to 7.2 by axis.", "Only the nearest neighbours are listed, so longer bonds may be left out.", "The remaining notes are on the crystal's structure and ground state.", "The gap in r²SCAN is typically 20 to 30% too narrow, by our tests."], "caution": "Some of these results are doubtful; see the notes after them.", "structure": {"cell": {"a": 11.656, "b": 3.274, "c": 5.655, "beta": 119}, "sites": [["Mg", "2a", 0, 0, 0], ["Mg", "2a", 0.2488, 0, 0.915], ["Mg", "2a", 0.498, 0, 0.5028], ["Zn", "2a", 0.7461, 0, 0.4172], ["O", "2a", 0.0554, 0, 0.723], ["O", "2a", 0.3032, 0, 0.3046], ["O", "2a", 0.5503, 0, 0.2197], ["O", "2a", 0.8053, 0, 0.8086]], "relaxed_in": "r²SCAN", "starting_structure": "an ordered model of a disordered alloy, made by putting other elements into a structure from the Materials Project or the Crystallography Open Database and relaxing it with the learned potential PET-OMat"}, "values": {"host_band_gap_eV": 4.32, "stable_charges": [0, -1], "further_charges_may_be_stable": true, "transition_levels": [{"charges": "0/-1", "above_valence_band_eV": 0.86, "below_conduction_band_eV": 3.46}]}, "ground_state": {"method": "r²SCAN", "program": "our DFT code", "energy_above_hull_meV_per_atom": 82, "magnetic_order": "none"}, "notes_on_the_results": {"notes": ["VASP then ran HSE06 on two of the defect's structures and on the perfect cell, with the atoms held. Those are the states that were stable in r²SCAN or might become so, and the hybrid hasn't tested any other charge. The valence-band top is the perfect cell's highest level, moved by r²SCAN's step from its k-point to the true top, and the gap of 4.3 eV is HSE06's by our DFT code.", "As the Fermi level rises through the gap, the defect's charge goes from 0 to −1. (0/−1) lies 0.86 eV above the valence-band top and 3.46 eV below the conduction-band bottom. No positive state was found to be stable in the gap (but no starting structure put a second hole into the first one's distortion).", "Counting from the valence-band top, the study from r²SCAN's energies, in the same gap, has (0/−1) at 1.53 eV. That study's energy at a charge of 0 isn't plain r²SCAN's, whose self-interaction tends to spread a carrier. The trapped hole's energy is taken from its orbital, as calculated in the same structure without that carrier.", "At a charge of −1, it has 4 O at 1.99 to 2.04 Å, where Zn had 4 O at 1.99 Å. At a charge of 0, with one unpaired electron and 73% of the atoms' spin on one O, it has 3 O at 1.92 Å, where Zn had 4 O at 1.99 Å, and lies 0.3 Å off the site.", "With self-interaction taken out, the study in r²SCAN traps a hole 1.53 eV from the valence-band top, at a charge of 0. Methods can differ by half an eV or more on such a carrier, even on one structure.", "HSE06 often makes so wide a gap too narrow, by a few tenths of an eV or, in the widest, by over 2 eV, so levels may lie further from one edge or both than is given, and one just inside the true gap may be missed.", "The remaining notes are on the crystal's structure and ground state.", "Another structure of this formula, one from the Materials Project in space group Pm-3m, lies 60 meV per atom below the crystal."]}, "run_times": {"this_property": ["Our DFT code, r²SCAN single point (8 atoms, 96 k-points): 5 s on 4 vCPUs (AMD EPYC).", "Our DFT code, HSE06 single point (8 atoms, 48 k-points): 14 s on 16 vCPUs (AMD EPYC).", "Our DFT code, r²SCAN single point with band energies (8 atoms, 225 k-points, bands at 4 k-points): 7 s on 4 vCPUs (AMD EPYC).", "Our DFT code, r²SCAN DFPT Γ-point phonons, permittivity and Born charges with their ground state (8 atoms, 96 k-points, further k-points of its own for the field's response): 18 s on 16 vCPUs (Intel Xeon).", "pydefect, finite-size charge corrections, 15 runs: 2 to 3 s each on 4 vCPUs, summing to 33 s.", "Its runs, timed or not, include those on the perfect crystal, and the semilocal search for the defect's structures."]}}